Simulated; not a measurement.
{"formula": "Sb2Te2Se", "space_group": "R-3m", "property": "core-level shift in X-ray photoemission", "of": {"line": "Te 3d", "reference": "NiTe₂, in space group 164"}, "method": {"name": "r²SCAN without spin–orbit coupling, with a core electron taken out of one atom in a supercell of 80 atoms, and the valence electrons relaxed (ΔSCF). Our own script subtracts the reference crystal's result", "program": "VASP 6.6.1, with our DFT code and pydefect 0.10.1 for a charged supercell's images", "known_error": "In our tests on 31 lines of mostly covalent crystals with a gap and no oxygen or halogen, it missed the measured shifts by 0.3 eV on average, usually too high, and by about 0.9 in diamond, AlN and ZnS, while in ionic oxides most shifts were about 1 eV too high."}, "notes": ["The hole leaves the supercell charged. The screening part includes a correction of +0.06 eV for its periodic images, with the electrons' permittivity of 18.6 to 33.2 that our DFT code gives in r²SCAN.", "Counted from the valence band's top, as the known error's measurements of such crystals are too, a shift tells as much of that top as of the atom's charge. Counted from the Fermi level, as most spectra are, the line would lie higher by up to that top's real distance from the conduction band. The top is r²SCAN's, whose error differs between kinds of state, so a small shift between two crystals with unlike tops may be the functional's.", "If the valence band's top is mainly of the p states of Te, spin–orbit coupling would raise it, and the shift with it, by tenths of an eV.", "A positive shift is a higher binding energy than the reference's. The initial-state part is from the level's depth in the ground state, and the screening part is positive where the hole is screened less well than in the reference. Satellites, vibrations and surfaces are left out.", "The level's depth is from the crystal's own cell, and the screening part from two runs of the supercell with the same settings, with the hole and without. There the hole's atom is a species of its own, and the others may have softer PAW files.", "The reference was calculated at its measured structure.", "The remaining notes are on the crystal's structure and ground state.", "The ground state's two gaps alone don't show whether spin–orbit coupling has inverted the bands.", "Without spin–orbit coupling, a narrow gap in r²SCAN+rVV10 of a compound of Sb, Te, Hg or Tl can be too wide as well as too narrow.", "With spin–orbit coupling a gap in r²SCAN+rVV10 is usually too narrow, unless the bands are inverted, so it needn't be nearer the real one than the gap without."], "caution": "The crystal's structure or ground state is in some doubt; see the notes after the results.", "structure": {"cell": {"a": 4.199, "c": 30.499}, "sites": [["Sb", "6c", 0, 0, 0.3919], ["Te", "6c", 0, 0, 0.218], ["Se", "3a", 0, 0, 0]], "relaxed_in": "r²SCAN+rVV10", "starting_structure": "a measured one from the Crystallography Open Database"}, "values": {"binding_energy_from_the_valence_band_top_eV": 572.64, "binding_energy_shift_eV": 0.02, "initial_state_part_eV": -0.28, "screening_part_eV": 0.3, "counted_from": "the valence band's top", "reference_counted_from": "the Fermi level"}, "ground_state": {"method": "r²SCAN+rVV10", "program": "our DFT code", "energy_above_hull_meV_per_atom": 0, "magnetic_order": "none"}, "notes_on_the_results": {"notes": ["The remaining notes are on the crystal's structure and ground state.", "Learned potentials relaxed some other structures of this formula and put them higher, and DFT didn't calculate them, so one may still be lower."]}, "run_times": {"this_property": ["Our DFT code, r²SCAN DFPT permittivity and Born charges with their ground state (5 atoms, 338 k-points, further k-points of its own for the field's response): 46 s on 16 vCPUs (AMD EPYC).", "pydefect, image-charge correction: 2 s on 4 vCPUs (AMD EPYC).", "Its runs, timed or not, include those on its reference."]}}